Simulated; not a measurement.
{"formula": "Ac4ThP5", "space_group": "I4/m", "property": "Bader charges", "method": {"name": "r²SCAN+rVV10, with Bader's analysis of the density", "program": "our DFT code", "known_error": "In our tests on over 100 crystals, our DFT code's and VASP's mean charges of an element differed by 0.01 e in the median, and by about 0.3 e at most, in perchlorates, where our DFT code's match a calculation with all the electrons."}, "notes": ["A Bader charge is not an oxidation state: in a salt it's usually smaller, and in an alloy it also counts how the atoms share the space.", "Our own script averages the atoms' charges, and gives any maximum of the density on a bond between two like atoms of a non-metal or metalloid to those atoms.", "Electrons between the atoms, as in an electride, count as an atom's unless the density has a maximum there.", "The values leave out spin–orbit coupling."], "structure": {"cell": {"a": 9.781, "c": 6.188}, "sites": [["Ac", "8h", 0.1998, 0.402, 0], ["Th", "2a", 0, 0, 0], ["P", "2b", 0, 0, 0.5], ["P", "8h", 0.0954, 0.7136, 0]], "relaxed_in": "r²SCAN+rVV10", "starting_structure": "a calculated one from the Alexandria database"}, "values": {"mean_charges_e": {"Ac": 1.82, "Th": 2.05, "P": -1.87}, "mean_basin_volumes_Å3": {"Ac": 25.9, "Th": 23.9, "P": 33.7}}, "ground_state": {"method": "r²SCAN+rVV10", "program": "our DFT code", "energy_above_hull_meV_per_atom": 9, "magnetic_order": "none"}, "run_times": {"this_property": ["Our DFT code, r²SCAN+rVV10 single point with Bader charges (10 atoms, 320 k-points): 21 s on 16 vCPUs (Intel Xeon)."]}}